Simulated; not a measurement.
{"material": "amorphous Sb₃₁Ge₂₃P₇Se₃₉", "nominal_atomic_percent": {"Ge": 23.0, "P": 7.0, "Sb": 31.0, "Se": 39.0}, "how_its_cells_were_made": "A learned potential (a NEP) cooled 6 melts of about 100 atoms (starting temperature 1200 K) at 0.7 K/ps, under 0.3 GPa, and another, PET-MAD, annealed them. VASP, in r²SCAN+rVV10 without spin, then relaxed each glass's atoms and volume at 0 K. The melts were cooled under a load, which was chosen to bring six trial glasses near their measured densities. So fast a quench leaves more disorder than a real glass has, and the composition may really crystallise or unmix.", "cell": "Number 5 of 6. One cell's values scatter about the glass's.", "atoms_in_the_cell": {"Ge": 23, "P": 7, "Sb": 31, "Se": 39}, "structure": {"method": "A learned potential's quench, last relaxed in r²SCAN+rVV10 by our DFT code.", "cubic_cell_side_angstrom": 14.166, "positions_angstrom": {"Ge": [[4.7, 5.42, 8.03], [8.64, 12.81, 5.21], [2.85, 1.55, 12.88], [1.23, 3.09, 13.96], [4.69, 9.36, 10.37], [13.29, 2.63, 12.69], [13.66, 1.51, 10.43], [9.55, 4.62, 11.53], [6.41, 12.28, 9.66], [0.86, 11.59, 5.54], [1.03, 2.17, 2.08], [7.11, 6.53, 10.25], [9.91, 1.71, 3.63], [12.26, 8.93, 13.26], [7.21, 4.54, 0.53], [13.14, 0.98, 4.64], [9.63, 12.43, 13.57], [1.53, 5.65, 9.7], [2.98, 1.68, 9.58], [11.5, 11.64, 7.6], [2.27, 5.33, 13.73], [7.81, 7.09, 3.27], [12.16, 0.97, 14.13]], "P": [[7.64, 6.79, 0.94], [6.96, 11.23, 5.91], [8.06, 9.83, 7.16], [6.16, 12.75, 7.33], [11.55, 2.32, 1.91], [11.1, 1.24, 5.64], [13.26, 2.8, 3.19]], "Sb": [[11.94, 8.1, 3.01], [11.07, 4.85, 1.18], [9.41, 2.52, 9.82], [1.71, 3.31, 6.08], [12.76, 10.61, 1.31], [9.93, 5.64, 4.13], [0.29, 7.07, 14.0], [5.53, 6.98, 4.7], [3.71, 5.8, 1.77], [12.7, 12.38, 11.12], [8.59, 10.66, 9.62], [6.09, 1.21, 4.22], [3.6, 5.85, 11.42], [1.33, 13.64, 2.08], [3.83, 13.66, 6.54], [11.38, 3.71, 6.46], [6.61, 0.53, 12.99], [13.68, 12.95, 13.96], [4.35, 9.6, 4.42], [13.66, 5.85, 2.31], [1.94, 7.99, 4.02], [7.6, 0.64, 6.73], [8.22, 13.96, 2.78], [12.0, 4.98, 12.68], [5.42, 10.01, 1.78], [0.05, 9.28, 8.93], [5.64, 2.72, 8.1], [5.36, 7.59, 0.21], [6.62, 7.5, 7.44], [10.13, 8.91, 5.67], [1.31, 9.26, 1.47]], "Se": [[11.71, 3.46, 9.08], [0.69, 0.91, 6.27], [5.12, 4.08, 5.96], [4.69, 9.2, 8.0], [9.56, 6.72, 10.4], [13.68, 4.78, 6.01], [6.8, 8.83, 11.31], [10.65, 7.83, 0.74], [4.22, 14.11, 14.0], [4.21, 2.86, 11.4], [0.99, 3.24, 9.26], [5.16, 3.68, 1.38], [10.18, 11.76, 1.54], [2.67, 11.54, 7.28], [10.74, 10.86, 12.13], [2.78, 8.4, 11.39], [8.38, 3.44, 4.26], [4.41, 11.68, 10.78], [13.2, 13.23, 3.25], [13.77, 12.21, 7.73], [8.7, 2.79, 0.55], [9.91, 12.91, 8.8], [7.92, 4.03, 8.32], [2.61, 3.12, 3.58], [2.4, 6.19, 7.56], [6.56, 0.4, 10.33], [8.56, 9.35, 3.55], [0.15, 9.15, 5.52], [0.26, 10.51, 11.3], [10.85, 11.8, 5.26], [7.16, 4.68, 12.24], [4.55, 13.19, 4.1], [11.57, 9.39, 8.54], [13.65, 6.81, 9.98], [7.29, 12.18, 13.19], [9.36, 6.55, 6.54], [3.23, 10.76, 0.62], [1.65, 0.2, 11.24], [10.25, 0.43, 12.76]]}}, "density": {"method": "The volume that VASP's r²SCAN+rVV10 gave after the learned potential's quench.", "known_error": "It was about 4% under the measured density in 32 chalcogenide glasses and films.", "g_per_cm3": 5.11}, "thermal_conductivity": {"method": "Calculated by the harmonic theory of Allen and Feldman, in r²SCAN+rVV10 without spin, by our plane-wave PAW DFT code. That relaxed the cell's atoms again at its volume, to 0.003 eV/Å, and found its force constants by perturbation theory, at 300 eV and Γ. They were interpolated to 4×4×4 wavevectors. The long-ranged forces of the Born charges are left out in this cell, where the filled and empty levels at that k-point, which may be a defect's, lie within 0.5 eV, and the levels there are smeared by 0.05 eV. A mode's diffusivity sums its couplings to the others by the heat flux, and we gave that sum's delta function a Gaussian's standard deviation of 0.38 meV, which is four spacings of the lower half of the modes. The modes have Bose–Einstein statistics, and the structure is frozen at every temperature. Anharmonicity, the long free paths of sound waves, any electrons' heat and a film's interfaces are left out.", "known_error": "It usually reads low, and it failed its check on changes. For about 35 chalcogenide glasses and films at room temperature, it gave a median of about 0.75 of the measured value, and 0.6 to 1.15 for eight in ten. Most bulk selenides read about 0.7, as did Ge₂Sb₂Te₅, the best-measured film, while one laboratory's films and two Te-rich glasses mostly read high. It followed the changes among bulk Ge–Ga–Se glasses, but among like tellurides it did worse than assuming none. Other temperatures are unchecked, and many such glasses soften or crystallise below 600 K.", "cautions": ["Some of these results are doubtful; see the notes after them."], "at_300_k_w_per_m_k": 0.171, "along_x_y_and_z_at_300_k_w_per_m_k": [0.177, 0.176, 0.16], "by_temperature_w_per_m_k": {"100 K": 0.157, "150 K": 0.165, "200 K": 0.169, "250 K": 0.17, "300 K": 0.171, "400 K": 0.172, "500 K": 0.173, "600 K": 0.173}, "notes_on_the_results": {"cautions": ["In this cell, some interpolated modes away from Γ are imaginary, and are left out."]}}, "run_times": ["r²SCAN+rVV10 relaxation, perturbation theory and Allen–Feldman sums in our DFT code (100 atoms): 825 s on 16 vCPUs (AMD EPYC)."]}